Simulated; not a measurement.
{"formula": "Sc7AsS5", "space_group": "Cmcm", "property": "surface energy and work function", "of": {"face": "(0 1 0)", "terminations": ["half a plane of Sc, with 2 Sc at 0.55 Å and 2 S at 1.09 Å beneath it as cut", "half a plane of Sc, with 2 Sc at 0.56 Å and As at 0.65 Å beneath it as cut"]}, "method": {"name": "r²SCAN on a slab", "program": "dft", "known_error": "In our r²SCAN tests on four faces of Fe and Ni, work functions were 0.25 to 1.0 eV too low, and Fe's mean surface energy matched measurement; other magnets' are untested."}, "notes": ["The slab was started in the crystal's magnetic order, and no other was tried at the face.", "The surface stress is rough: in our test on one face of a metal, it went from 0.8 to 1.9 N/m with the mesh and the thickness.", "The cut leaves half of one plane on each side, and a face that ends in a whole plane can have very different values.", "The slab's two sides differ, so its energy and stress are their means, and any pair of numbers is in the order of the terminations.", "The slab is bare and stoichiometric. A learned potential (PET-OMat) chose its cut and starting positions, from which r²SCAN relaxed it, with its middle held. A reconstruction may have been missed, and no other thickness was tried."], "caution": "The crystal's structure or ground state is in some doubt; see the notes after the results.", "values": {"mean_surface_energy_J_per_m2": 1.34, "work_function_eV": [3.54, 3.91], "mean_tensile_surface_stress_averaged_over_directions_N_per_m": 0.1, "outer_atoms_move_out_from_slab_middle_A": [{"Sc": -0.23}, {"Sc": -0.15}]}, "structure": {"cell": {"a": 3.677, "b": 12.081, "c": 21.569}, "sites": [["Sc", "4c", 0, 0.4693, 0.25], ["Sc", "8f", 0, 0.0937, 0.6166], ["Sc", "8f", 0, 0.1853, 0.1782], ["Sc", "8f", 0, 0.3609, 0.5377], ["As", "4c", 0, 0.8072, 0.25], ["S", "4a", 0, 0, 0], ["S", "8f", 0, 0.2764, 0.0725], ["S", "8f", 0, 0.4511, 0.6436]], "relaxed_in": "r²SCAN", "starting_structure": "a calculated one from the Alexandria database", "slab": {"atoms": 52, "thickness_A": 12.1, "surface_cell": {"a": 3.68, "b": 21.57, "gamma": 90.0}}}, "ground_state": {"method": "r²SCAN", "program": "dft", "energy_above_hull_meV_per_atom": 9, "magnetic_order": "ferromagnetic", "kind_of_order_is_decided_in_this_method": false}, "notes_on_the_results": {"notes": ["The cut breaks 21.4 Sc–Sc (3.50 to 3.65 Å), 17.7 Sc–S (2.53 to 2.62 Å) and 5.0 Sc–As (2.69 to 3.12 Å) bonds per nm², for the two new faces together.", "Another cut of this face gives 1.33 J/m², as the mean of its two sides.", "Another cut of this face gives 1.32 J/m².", "The remaining notes are on the crystal's structure and ground state.", "The magnetic order is undecided, since a rougher run with opposed spins, which are slight within the atomic spheres, ended near or below parallel spins and wasn't followed up. DFT often gives a metal weak moments that the real one lacks, so this one's may not be real."]}, "run_times": {"this_property": ["The learned potential PET-OMat, first guess at the structure, which DFT may not use (26 atoms): 9 s on 4 vCPUs (AMD EPYC).", "The learned potential PET-OMat, screening and relaxations of candidate slabs, 4 runs: from 67 s (at most 96 atoms, 1 face) to 2.6 min (at most 96 atoms, 7 faces) on 16 vCPUs (AMD EPYC), summing to 7.4 min.", "r²SCAN relaxation in a fixed cell, 8 runs (spin-polarised, cell with vacuum): from 3.3 min (26 atoms, 60 k-points, 5 steps) to 13 min (52 atoms, 20 k-points, 10 steps) on 16 vCPUs (AMD EPYC), summing to 52 min.", "r²SCAN single point, 13 runs (spin-polarised): from 2.8 min (52 atoms, 45 k-points, cell with vacuum) to 20 min (52 atoms, 72 k-points, cell with vacuum) on 16 vCPUs (AMD EPYC), summing to 80 min.", "Together these used 37 vCPU-hours.", "These runs were for 8 cuts of its faces together."]}}